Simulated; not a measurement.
{"material": "amorphous Ti₄₃Nb₃₆Ta₂₁ oxide", "nominal_atomic_percent": {"Nb": 10.96, "O": 69.56, "Ta": 6.39, "Ti": 13.09}, "how_its_cells_were_made": "The learned potential PET-MAD-S 1.6 cooled 6 melts of about 101 atoms (starting temperature 3200 to 3800 K) at 69 to 84 K/ps, with its pressure corrected to DFT's, to 45% of their starting temperature, and then to 300 K in a few ps. VASP, in r²SCAN+rVV10 without spin, then relaxed each glass's atoms and volume at 0 K. Springs kept the hot anions from pairing. So fast a quench leaves more disorder than a real glass has, and the composition may really crystallise or unmix.", "cell": "Number 3 of 6. One cell's values scatter about the glass's.", "atoms_in_the_cell": {"Nb": 10, "O": 68, "Ta": 6, "Ti": 14}, "structure": {"method": "A learned potential's quench, last relaxed in r²SCAN+rVV10 by our DFT code.", "cubic_cell_side_angstrom": 10.691, "positions_angstrom": {"Nb": [[4.21, 9.37, 7.33], [6.71, 4.33, 9.07], [8.68, 4.13, 1.3], [4.59, 10.3, 2.43], [7.34, 9.72, 0.85], [8.2, 6.57, 4.43], [3.16, 4.35, 9.38], [2.58, 6.29, 6.14], [0.6, 6.62, 0.32], [5.56, 4.61, 5.4]], "O": [[7.39, 6.19, 8.54], [3.91, 8.2, 3.25], [9.89, 5.43, 4.8], [3.38, 10.16, 0.98], [6.63, 1.6, 4.59], [2.52, 0.05, 6.84], [4.52, 1.64, 2.53], [5.67, 9.06, 1.41], [1.94, 2.18, 2.16], [2.51, 8.82, 8.39], [5.95, 4.4, 7.17], [10.35, 9.72, 7.72], [9.96, 7.15, 9.09], [1.68, 4.81, 5.54], [7.77, 8.81, 8.07], [3.14, 8.43, 5.87], [10.21, 2.91, 1.07], [4.96, 0.55, 6.79], [0.96, 7.35, 6.86], [8.54, 5.38, 2.61], [1.81, 0.68, 9.67], [5.7, 9.86, 4.04], [1.7, 6.97, 4.28], [4.23, 5.99, 5.08], [5.86, 8.97, 6.16], [8.61, 7.14, 6.31], [2.91, 3.04, 0.04], [7.04, 3.06, 1.06], [4.39, 10.36, 9.07], [9.58, 1.39, 8.73], [5.87, 2.54, 9.13], [5.04, 7.85, 8.11], [2.64, 4.54, 3.14], [8.8, 9.79, 2.17], [1.25, 8.61, 0.08], [6.73, 7.38, 3.37], [0.76, 3.25, 9.39], [7.43, 4.56, 4.84], [8.35, 3.61, 8.75], [1.96, 5.72, 10.06], [3.06, 10.47, 3.67], [9.22, 9.88, 10.34], [4.85, 4.89, 9.75], [0.11, 3.54, 3.61], [0.74, 9.09, 2.67], [3.09, 5.57, 7.71], [7.34, 0.6, 7.42], [9.82, 5.3, 0.1], [7.41, 5.2, 0.06], [9.35, 7.86, 3.89], [10.25, 0.75, 3.81], [6.41, 6.62, 5.64], [7.02, 0.1, 9.89], [0.69, 9.45, 5.2], [8.42, 2.78, 3.05], [5.33, 3.76, 3.42], [9.28, 2.8, 6.14], [9.7, 7.67, 0.84], [8.3, 10.07, 5.18], [1.0, 2.29, 6.98], [0.88, 6.06, 2.01], [3.34, 2.93, 8.03], [0.33, 0.59, 1.09], [7.32, 8.03, 0.02], [10.31, 4.91, 7.57], [2.18, 2.0, 4.69], [4.13, 3.16, 5.45], [6.51, 0.56, 1.93]], "Ta": [[8.75, 10.4, 8.59], [2.1, 8.86, 3.92], [2.75, 1.93, 6.54], [10.16, 3.02, 7.92], [6.5, 2.32, 2.74], [3.33, 2.89, 3.5]], "Ti": [[0.19, 1.91, 2.6], [1.21, 9.28, 7.01], [5.86, 0.89, 8.59], [2.65, 9.87, 10.02], [6.75, 7.54, 7.37], [10.02, 6.63, 7.38], [6.63, 0.1, 5.56], [5.39, 7.96, 4.39], [8.46, 6.73, 10.24], [1.0, 5.27, 3.77], [10.5, 9.5, 1.03], [9.16, 3.67, 4.62], [9.64, 9.75, 4.04], [1.31, 2.14, 0.05]]}}, "density": {"method": "The volume that VASP's r²SCAN+rVV10 gave after the learned potential's quench.", "known_error": "It was 4% from the measured density (root mean square) in 45 oxide glasses and dense films.", "g_per_cm3": 5.13}, "thermal_conductivity": {"method": "Calculated by the harmonic theory of Allen and Feldman, in r²SCAN+rVV10 without spin, by our plane-wave PAW DFT code. That relaxed the cell's atoms again at its volume, to 0.003 eV/Å, and found its force constants by perturbation theory, at 500 eV and Γ. They were interpolated to 4×4×4 wavevectors, with the long-ranged forces of the Born charges. A mode's diffusivity sums its couplings to the others by the heat flux, and we gave that sum's delta function a Gaussian's standard deviation of 1.2 meV, which is four spacings of the lower half of the modes. The modes have Bose–Einstein statistics, and the structure is frozen at every temperature. Anharmonicity, the long free paths of sound waves, any electrons' heat and a film's interfaces are left out.", "known_error": "It usually reads low, and it failed its check on films. For about 55 bulk oxide glasses at room temperature, it gave a median 0.8 of the measured value, and 0.65 to 1.1 for eight in ten. About a quarter of those were measured as diffusivities, which we multiplied by our own heat capacities. For 19 oxide and nitride films the median was 0.8 too, but that range was 0.5 to 1.6, and it predicted the changes between one laboratory's films no better than assuming none. In–Zn and In–Ga–Zn oxides read 0.45 to 0.75, and no oxide of Hf or Zr could be checked. Other temperatures are nearly unchecked, and the cold values can be much lower still, as Si₃N₄'s was at 100 K.", "at_300_k_w_per_m_k": 0.966, "along_x_y_and_z_at_300_k_w_per_m_k": [1.03, 0.973, 0.897], "by_temperature_w_per_m_k": {"100 K": 0.451, "150 K": 0.647, "200 K": 0.789, "250 K": 0.892, "300 K": 0.966, "400 K": 1.06, "500 K": 1.11, "600 K": 1.15}}, "dielectric_response": {"method": "Perturbation theory in r²SCAN+rVV10 by our DFT code, on a shifted 2×2×2 mesh, with the ions' part from the harmonic modes at Γ. One soft mode can dominate that part in a cell.", "known_error": "These weren't themselves checked against measurements. In 356 oxide cells both constants were a median 2% above those of a method in VASP, whose static constant erred by about 25% against measured oxides. That one was 1.6 to 1.8 times too high for five of nine films with much La or Zr, and only 0.4 to 0.6 of the four highest measured constants, those of Nb₂O₅, SrTa₂O₆, LaLuO₃ and a bismuth borate.", "electronic_dielectric_constant": 5.21, "static_dielectric_constant": 31.9, "mean_born_charges_e": {"Nb": 6.57, "O": -2.68, "Ta": 6.88, "Ti": 5.37}}, "run_times": ["r²SCAN+rVV10 relaxation, perturbation theory with a field and Allen–Feldman sums in our DFT code (98 atoms): 531 s on 16 vCPUs (AMD EPYC)."]}